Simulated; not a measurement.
{"formula": "TiCu4Zn8", "space_group": "I4/mmm", "property": "magnetic ground state among collinear orders", "method": {"name": "r²SCAN", "program": "dft", "known_error": "On metals with no moment on V to Ni or in an f shell in our tests, it told rightly whether a magnet has a net moment or is an antiferromagnet in 4 of 7, gave moments to 7 of 18 that have no magnetic order, and made weak magnets' moments several times too large. Its competing phases and elements may have used any of our builds. Put on one zero, their energies agreed within 0.13 meV per atom in nine of ten, but about one magnetic run in fifty ended in another state."}, "notes": ["The moments are spins alone, and a site's is that within a sphere whose radius is about 0.4 of its atom's shortest bond.", "r²SCAN can give a metal moments that are too large, or that the real one lacks, and can choose the wrong order."], "caution": "Some of these results are doubtful; see the notes after them.", "values": {"magnetic_order": "antiferromagnetic", "kind_of_order_is_decided_in_this_method": true, "net_moment_μB_per_formula_unit": 0.0, "site_moments_μB": {"Ti": [0.97, -0.97]}, "list_of_orders": [{"order": "the ground state's order (spins opposed in all of the Ti–Ti pairs at 4.91 Å and half at 6.47 Å)", "energy_meV_per_magnetic_atom": -23}, {"order": "spins opposed in none of the Ti–Ti pairs at 4.91 Å and all at 6.47 Å", "energy_meV_per_magnetic_atom": -14.0}, {"order": "spins opposed in none of the Ti–Ti pairs at 4.91 Å and half at 6.47 Å", "energy_meV_per_magnetic_atom": -13.8}, {"order": "parallel spins", "energy_meV_per_magnetic_atom": 0}]}, "structure": {"cell": {"a": 8.483, "c": 4.884}, "sites": [["Ti", "2a", 0, 0, 0], ["Cu", "8f", 0.25, 0.25, 0.25], ["Zn", "8i", 0.3411, 0, 0], ["Zn", "8j", 0.2879, 0.5, 0]], "relaxed_in": "r²SCAN", "starting_structure": "a calculated one from the Alexandria database"}, "ground_state": {"method": "r²SCAN", "program": "dft", "energy_above_hull_meV_per_atom": 41}, "notes_on_the_results": {"notes": ["By their coarse meshes of k-points, the list's energies can be several meV off.", "Spins are opposed in all of the Ti–Ti pairs at 4.88 Å and in half at 6.48 Å. The spins form alternating (101) layers, 4.2 Å apart.", "This is the lowest state found from five collinear starts. The list's distances and energies, per Ti, are from rougher runs with fewer k-points, on the structure relaxed from parallel spins. With the two compared states relaxed and with the full k-points, this state lies 24 meV per Ti below parallel spins. The list leaves out the state without moments, which lies at +19.8."]}}